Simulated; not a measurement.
{"formula": "SrCaCuTe3", "space_group": "Cmcm", "property": "orbital make-up of the electronic states", "method": {"name": "r²SCAN+rVV10, with Löwdin's projections of the states", "program": "our DFT code", "known_error": "In our tests on 61 crystals, our DFT code and VASP agreed within 0.05 eV on a centre and 1 point on a share nine times in ten, but another choice of orbitals often changes a share by 10 to 60% of itself, and typically moves a centre by 0.1 eV, or by 0.3 for an early metal's d and 0.7 for a metal's p."}, "notes": ["Our DFT code projects the states on free atoms' orbitals, made orthogonal by Löwdin's method, and our own script averages over energy, so counts and shares are approximate.", "A shell's centre is the mean energy of the middle 80% of its filled states, over all its element's atoms, and its marks are the means around their 10% and 90% points. Its count includes its share of the bonds, so a formally empty shell has one too.", "Energies are from the Fermi level, and states are counted down to −12 eV, or −17 for Te 5s and Te 5p. A shell may have gaps between its marks, so its centre is a mean and needn't be a level. Weight in a distant band can pull a mark far out, and the centre too.", "Densities of states are of both spins, and are converged to about 5%, except beside narrow peaks and in dips. Those at the Fermi level are averaged over about 0.1 eV, so beside a steep edge they take in its tail.", "The rest of the states lies in shells that aren't named, such as most elements' outer s, or in no orbital, as between the atoms. Most metals' empty p shells aren't projected on, so their neighbours' counts and shares take in part of that weight.", "The empty d shells of Sr and Ca are projected on for the shares, and not for the counts.", "The d shells of Sr and Ca are wide enough to take in part of the neighbours' states, so their weight at the Fermi level can be too high.", "These states are calculated without spin–orbit coupling, which would split Te 5p."], "values": {"filled_shells": {"Cu 3d": {"electrons_per_atom": 9.8, "centre_eV": -2.27, "lower_mark_eV": -3.1, "upper_mark_eV": -0.9}, "Te 5s": {"electrons_per_atom": 1.8, "centre_eV": -10.45, "lower_mark_eV": -11.1, "upper_mark_eV": -8.9}, "Te 5p": {"electrons_per_atom": 5.1, "centre_eV": -1.93, "lower_mark_eV": -3.6, "upper_mark_eV": -0.4}}, "states_at_the_fermi_level_per_eV_per_atom": 0.54, "mean_states_per_eV_per_atom_in_ranges_from_the_fermi_level": {"−1.5 to 0 eV": 1.01, "−0.3 to 0 eV": 0.75, "0 to 0.3 eV": 0.41, "0 to 1.5 eV": 0.11}, "shares_at_the_fermi_level_percent": {"Te 5p": 71, "Cu 3d": 17, "Ca 3d": 4, "Sr 4d": 4, "Te 5s": 1, "the rest": 3}, "states_at_the_fermi_level_per_eV_per_atom_of_its_element": {"Sr 4d": 0.12, "Ca 3d": 0.14, "Cu 3d": 0.56, "Te 5s": 0.006, "Te 5p": 0.77}}, "structure": {"cell": {"a": 4.348, "b": 14.057, "c": 11.695}, "sites": [["Sr", "4c", 0, 0.2489, 0.25], ["Ca", "4a", 0, 0, 0], ["Cu", "4c", 0, 0.5351, 0.25], ["Te", "4c", 0, 0.9315, 0.25], ["Te", "8f", 0, 0.3514, 0.5715]], "relaxed_in": "r²SCAN+rVV10", "starting_structure": "a calculated one from the Alexandria database"}, "ground_state": {"method": "r²SCAN+rVV10", "program": "our DFT code", "energy_above_hull_meV_per_atom": 101, "magnetic_order": "none"}, "notes_on_the_results": {"notes": ["Within 1.5 eV of the Fermi level the density of states, per eV and atom and averaged over about 0.1 eV, is highest (1.51) at −1.20 eV. Within 1.5 eV of the Fermi level it is lowest (0.000) at +1.35 eV."]}, "run_times": {"this_property": ["Our DFT code, r²SCAN+rVV10 single point with density of states, 2 runs (12 atoms, 243 k-points, 1,536-point k-mesh for the density of states): 92 s to 2.4 min each on 16 vCPUs (Intel Xeon).", "Of these, the runs added for the analysis of the shells (methods run: r²SCAN+rVV10) used 38 vCPU-minutes.", "Of these, the runs added for the analysis of the Fermi level (methods run: r²SCAN+rVV10) used 25 vCPU-minutes.", "A calculation may also rest on runs that weren't added for it."]}}